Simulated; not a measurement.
{"formula": "Ba2AuIn", "space_group": "P4/mmm", "property": "optical response and colour of a metal", "method": {"name": "r²SCAN", "program": "dft", "known_error": "In our tests on 21 metals, its reflectance near 633 nm missed the measured one by 4 percentage points in the median, but by 19 to 28 in copper, TiN and AuAl₂, and in an earlier test by 38 in VN."}, "notes": ["The spectrum is that of independent particles, without local fields or spin–orbit coupling. The free electrons' damping isn't calculated, but taken as 0.1 eV. The transitions between bands are smeared by 0.1 eV, and their lifetimes, which would smooth peaks and dips, are left out.", "A reflectance is a flat surface's at normal incidence, and the colour is that of its mirror reflection in daylight. They and ε are means over polarisations. The film is free-standing and has that mean ε, and the sunlight is AM1.5G. The sphere is far smaller than the wavelength, and a value for a range is a mean over photon energy.", "r²SCAN puts the filled d bands of Au too high, so any transitions from them begin too low, in a true metal by some tenths of an eV.", "The lowest plasmon is taken as the first energy at which ε₁ rises through zero with an ε₂ under 2, or under 5 if that zero is sharp. The strongest peak of energy loss can lie far higher. Over 8 eV ε₁ often grazes zero, so the plasmon can be many eV wide, and another zero could have counted. Its energy hasn't been tested against measurement."], "structure": {"cell": {"a": 5.942, "c": 4.007}, "sites": [["Ba", "2e", 0, 0.5, 0.5], ["Au", "1a", 0, 0, 0], ["In", "1c", 0.5, 0.5, 0]], "relaxed_in": "r²SCAN", "starting_structure": "a calculated one from the Alexandria database"}, "values": {"unscreened_plasma_energy_of_free_electrons_eV": 3.8, "least_unscreened_plasma_energy_over_polarisations_eV": 3.7, "polarisation_of_plasmon_and_onset": "none, as they are those of the mean ε", "lowest_plasmon_eV": 8.86, "interband_onset_eV": null, "reflectance_percent": {"450 nm": 37, "550 nm": 46, "633 nm": 56, "650 nm": 61}, "permittivity_at_633_nm": {"ε1": -4.7, "ε2": 6.0}, "interband_ε2": {"0.5 eV": 43, "0.75 eV": 59, "1 eV": 33, "1.25 eV": 18, "1.5 eV": 12, "2 eV": 5.9, "3 eV": 6.0, "5 eV": 4.0}, "plasmonic_quality_−ε1/ε2_at_633_nm": 0.79, "colour_CIELAB": {"L*": 74, "a*": 4, "b*": 10, "C*": 11}, "sunlight_absorbed_by_an_opaque_piece_percent": 39, "daylight_through_a_10_nm_film_percent": 52, "width_of_hyperbolic_range_eV": 0.0, "absorption_of_a_small_sphere_in_water_um2_per_um3": {"400 to 700 nm": 38, "700 to 1350 nm": 6.5}, "mean_interband_ε2_from_800_to_2500_nm": 34}, "ground_state": {"method": "r²SCAN", "program": "dft", "energy_above_hull_meV_per_atom": 86, "magnetic_order": "none"}, "notes_on_the_results": {"notes": ["The free electrons' plasma energy is 3.80 eV (3.7 across c and 4.0 along c). The mean ε₁ first rises through zero at 3.55 eV, but with an ε₂ of 4.6 that is too damped to count as a plasmon. With such a loss a zero counts only if its width is under a fifth of its energy, and this one's width is 3.24 eV. The lowest zero that is sharp, or has little loss, is the plasmon at 8.86 eV.", "Up to 8 eV, the mean ε₂ of the transitions between bands has local peaks of 58 at 0.7 eV and 6.6 at 4.3 eV. It is already over 1 at 0.3 eV, the lowest energy that is looked at, so no onset is given. A clear window, in which it stays under 1 just above the plasmon, is looked for only where the plasmon lies under 5 eV.", "At 633 nm, depending on the polarisation, it reflects 58% across c and 52% along c, a contrast of 6 points.", "Between 0.5 and 5 eV, a small sphere of it in water absorbs with its most prominent peak at 3.40 eV, where its cross-section for each volume is 52 μm² per μm³ and ε is −0.27 + 4.3i for the polarisation that absorbs most. By 5 eV that cross-section has risen further, to 99. The sphere's plasmon needs ε₁ near −3.5 and a small ε₂.", "From 2.60 eV to 3.13 eV, ε₁ is negative for one polarisation and positive for another, and that is the widest of several such stretches. But to count as hyperbolic it has to be larger in size than ε₂ in both, and no such range is 0.05 eV wide. Within that stretch it comes nearest at 2.90 eV, where ε is −1.8 + 5.7i across c and 2.0 + 6.5i along c."]}, "run_times": {"this_property": ["r²SCAN single point with independent-particle optics (4 atoms, 400 k-points, 200-point k-mesh for the optics, 76 bands, k·p interpolation between the k-points): 39 s on 4 vCPUs (Intel Xeon)."]}}